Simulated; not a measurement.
{"formula": "ScMnCu4Ga2", "space_group": "P4/mmm", "property": "optical response and colour of a metal", "method": {"name": "r²SCAN", "program": "dft", "known_error": "In our tests on 21 metals, its reflectance near 633 nm missed the measured one by 4 percentage points in the median, but by 19 to 28 in copper, TiN and AuAl₂, and in an earlier test by 38 in VN."}, "notes": ["The spectrum is that of independent particles, without local fields or spin–orbit coupling. The free electrons' damping isn't calculated, but taken as 0.1 eV. The transitions between bands are smeared by 0.1 eV, and their lifetimes, which would smooth peaks and dips, are left out.", "A reflectance is a flat surface's at normal incidence, and the colour is that of its mirror reflection in daylight. They and ε are means over polarisations. The film is free-standing and has that mean ε, and the sunlight is AM1.5G. The sphere is far smaller than the wavelength, and a value for a range is a mean over photon energy. The dip is the lowest clear local minimum from 390 to 750 nm, and its place is only rough.", "r²SCAN puts the filled d bands of Cu too high, so any transitions from them begin too low, in a true metal by some tenths of an eV. These are the figures of the magnetic order that is given, and can change much with that order. The plasma energy and colour can be far off if the moments are false.", "The lowest plasmon is taken as the first energy at which ε₁ rises through zero with an ε₂ under 2, or under 5 if that zero is sharp. The strongest peak of energy loss can lie far higher. Over 8 eV ε₁ often grazes zero, so the plasmon can be many eV wide, and another zero could have counted. Its energy hasn't been tested against measurement.", "The remaining notes are on the crystal's structure and ground state.", "r²SCAN can give a metal moments that are too large, or that the real one lacks, and can choose the wrong order."], "structure": {"cell": {"a": 4.274, "c": 6.02}, "sites": [["Sc", "1a", 0, 0, 0], ["Mn", "1d", 0.5, 0.5, 0.5], ["Cu", "4i", 0, 0.5, 0.2643], ["Ga", "1b", 0, 0, 0.5], ["Ga", "1c", 0.5, 0.5, 0]], "relaxed_in": "r²SCAN", "starting_structure": "a calculated one from the Open Quantum Materials Database"}, "values": {"unscreened_plasma_energy_of_free_electrons_eV": 4.87, "least_unscreened_plasma_energy_over_polarisations_eV": 4.47, "polarisation_of_plasmon_and_onset": "across c", "lowest_plasmon_eV": 14.4, "interband_onset_eV": null, "reflectance_percent": {"450 nm": 41, "550 nm": 47, "633 nm": 57, "650 nm": 58}, "permittivity_at_633_nm": {"ε1": -5.0, "ε2": 16}, "dip_in_reflectance": {"wavelength_nm": 440, "reflectance_percent": 41}, "interband_ε2": {"0.5 eV": 26, "0.75 eV": 24, "1 eV": 24, "1.25 eV": 26, "1.5 eV": 29, "2 eV": 15, "3 eV": 13, "5 eV": 8.5}, "plasmonic_quality_−ε1/ε2_at_633_nm": 0.31, "colour_CIELAB": {"L*": 75, "a*": 4, "b*": 7, "C*": 9}, "sunlight_absorbed_by_an_opaque_piece_percent": 44, "daylight_through_a_10_nm_film_percent": 32, "width_of_hyperbolic_range_eV": 0.0, "absorption_of_a_small_sphere_in_water_um2_per_um3": {"400 to 700 nm": 17, "700 to 1350 nm": 5.3}, "mean_interband_ε2_from_800_to_2500_nm": 26}, "ground_state": {"method": "r²SCAN", "program": "dft", "energy_above_hull_meV_per_atom": 58, "magnetic_order": "ferromagnetic"}, "notes_on_the_results": {"notes": ["The free electrons' plasma energy is 4.87 eV (5.1 across c and 4.5 along c). The plasmon is given for light polarised across c, where the crystal conducts best. That polarisation's ε₁ first rises through zero at 1.16 eV, but with an ε₂ of 21 that is too damped to count as a plasmon. The lowest zero that is sharp, or has little loss, is the plasmon at 14.40 eV.", "Up to 8 eV, the mean ε₂ of the transitions between bands has local peaks of 30 at 1.4 eV and 16 at 3.7 eV. For light polarised across c, the ε₂ of the transitions between bands is already over 1 at 0.3 eV, the lowest energy that is looked at, so no onset is given. A clear window, in which it stays under 1 just above the plasmon, is looked for only where the plasmon lies under 5 eV.", "At 633 nm, by axis, ε is −2.7 + 15i across c and −9.5 + 18i along c. Depending on the polarisation, it reflects 53% across c and 64% along c, a contrast of 11 points.", "The absorption of a small sphere of it in water has no strong, clear peak between 0.5 and 5 eV, but rises to 63 μm² per μm³ by 5 eV. The sphere's plasmon needs ε₁ near −3.5 and a small ε₂.", "From 2.13 eV to 2.70 eV, ε₁ is negative for one polarisation and positive for another, and that is the widest of several such stretches. But to count as hyperbolic it has to be larger in size than ε₂ in both, and no such range is 0.05 eV wide. Within that stretch it comes nearest at 2.28 eV, where ε is 1.9 + 13i across c and −2.4 + 12i along c."]}, "run_times": {"this_property": ["r²SCAN single point with independent-particle optics (8 atoms, 768 k-points, 384-point k-mesh for the optics, 112 bands, k·p interpolation between the k-points, spin-polarised): 2.4 min on 4 vCPUs (AMD EPYC)."]}}